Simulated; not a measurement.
{"formula": "PdRuO4", "space_group": "P2_1/c", "property": "electric field gradients and quadrupole couplings", "method": {"name": "r²SCAN", "program": "dft", "known_error": "In our tests on 74 crystals, none a known magnet or with a U, 83 quadrupole couplings lay typically 10% from the measured ones, but small ones can be far off, and in four salts with nearly degenerate d orbitals Fe's Mössbauer splittings were mostly 1.6 to 3 times too large."}, "notes": ["The gradients are for atoms at rest. Vzz is the tensor's principal value of largest size. A coupling is the size of eQVzz/h, for the isotope's tabulated quadrupole moment Q (Stone, IAEA, INDC(NDS)-0833, 2021). A site's number counts its element's sites in the structure's order.", "The gradients are those of the magnetic state, whose order, uneven filling of the orbitals or slight distortion can give a site a gradient or an asymmetry that the structure's symmetry forbids. Where it makes a site's atoms differ, the largest is given. An NQR line leaves out the hyperfine field of that order, which would split it.", "The remaining notes are on the crystal's structure and ground state.", "r²SCAN can choose the wrong magnetic order, or give one to a crystal that really has none."], "caution": "The crystal's structure or ground state is in some doubt; see the notes after the results.", "values": {"sites": {"Pd": {"Vzz_1e21_V_per_m2": null}, "Ru": {"Vzz_1e21_V_per_m2": 12.2, "asymmetry": 0.78, "isotope": "101Ru", "quadrupole_coupling_size_MHz": 136, "highest_NQR_line_MHz": 37.2}, "O1": {"Vzz_1e21_V_per_m2": -13.3, "asymmetry": 0.51, "Vzz_axis": "at 83° to its shortest bond (to Ru)", "isotope": "17O", "quadrupole_coupling_size_MHz": 8.23, "highest_NQR_line_MHz": 2.36}, "O2": {"Vzz_1e21_V_per_m2": -9.98, "asymmetry": 0.46, "Vzz_axis": "at 88° to its shortest bond (to Ru)", "isotope": "17O", "quadrupole_coupling_size_MHz": 6.18, "highest_NQR_line_MHz": 1.78}}}, "structure": {"cell": {"a": 5.431, "b": 4.595, "c": 5.448, "beta": 110.72}, "sites": [["Pd", "2a", 0, 0, 0], ["Ru", "2d", 0.5, 0, 0.5], ["O", "4e", 0.1487, 0.1684, 0.3598], ["O", "4e", 0.3589, 0.6865, 0.652]], "relaxed_in": "r²SCAN", "starting_structure": "a calculated one from the Alexandria database"}, "ground_state": {"method": "r²SCAN", "program": "dft", "energy_above_hull_meV_per_atom": 0, "magnetic_order": "antiferromagnetic"}, "notes_on_the_results": {"notes": ["In 10²¹ V/m², Vzz comes out as −9.12 (asymmetry 0.24) at Pd. That isn't given as a value, since it's what is left of large parts that cancel, on which our codes have disagreed.", "By Löwdin's projections, O1's p orbital along the axis of Vzz holds 1.82 electrons, and the two across it 1.52 each on average; O2's p orbital along the axis of Vzz holds 1.76 electrons, and the two across it 1.54 each on average. These counts move charge from anions to cations, so they compare only between sites with like neighbours, and to about 0.03 electron. In our tests such counts followed large changes of a gradient, but not always those of about 10%.", "The remaining notes are on the crystal's structure and ground state.", "Without a U, the gap in r²SCAN of a compound with moments on an open d shell can be several times too narrow.", "The ground state leaves out spin–orbit coupling, which is strong on Ru, and can change or remove the moments, and with them the order and any gap."]}, "run_times": {"this_property": ["r²SCAN single point with electric field gradients (24 atoms, 168 k-points, spin-polarised): 28 s on 16 vCPUs (AMD EPYC).", "r²SCAN single point (24 atoms, 168 k-points, spin-polarised): 35 s on 16 vCPUs (AMD EPYC).", "Together these used 17 vCPU-minutes."]}}